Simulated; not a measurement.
{"material": "amorphous Zr₈₅Ba₁₅ oxynitride with 20% N", "nominal_atomic_percent": {"Ba": 5.59, "N": 12.54, "O": 50.17, "Zr": 31.69}, "how_its_cells_were_made": "The learned potential PET-MAD-S 1.6 cooled 6 melts of about 98 atoms (starting temperature 4000 to 4400 K) at 88 to 97 K/ps, with its pressure corrected to DFT's, to 45% of their starting temperature, and then to 300 K in a few ps. VASP, in r²SCAN+rVV10 without spin, then relaxed each glass's atoms and volume at 0 K. Springs kept the hot anions from pairing. So fast a quench leaves more disorder than a real glass has, and the composition may really crystallise or unmix.", "cell": "Number 5 of 6. One cell's values scatter about the glass's.", "atoms_in_the_cell": {"Ba": 5, "N": 12, "O": 49, "Zr": 31}, "structure": {"method": "A learned potential's quench, last relaxed in r²SCAN+rVV10 by our DFT code.", "cubic_cell_side_angstrom": 11.023, "positions_angstrom": {"Ba": [[1.04, 8.4, 4.94], [8.26, 9.02, 6.7], [2.82, 1.99, 7.93], [4.82, 9.96, 4.61], [9.1, 9.06, 10.79]], "N": [[2.46, 6.87, 8.58], [6.94, 1.64, 10.26], [7.22, 1.36, 4.74], [6.69, 0.13, 7.6], [0.97, 0.99, 9.49], [8.04, 2.64, 7.08], [1.56, 2.95, 4.96], [0.73, 9.9, 0.86], [1.51, 1.7, 1.3], [9.39, 3.14, 9.51], [0.4, 6.83, 10.62], [3.67, 3.52, 10.55]], "O": [[10.11, 3.98, 5.95], [3.12, 4.22, 6.65], [8.56, 5.28, 0.6], [1.21, 10.72, 3.62], [10.44, 5.63, 7.86], [4.17, 1.62, 5.54], [7.54, 1.84, 1.95], [10.19, 7.46, 1.93], [9.37, 10.67, 8.69], [2.89, 3.99, 2.82], [5.1, 7.25, 2.29], [5.71, 4.88, 2.99], [1.36, 9.31, 9.25], [3.45, 8.38, 6.53], [7.92, 6.11, 3.29], [5.83, 6.7, 10.84], [1.76, 10.85, 6.62], [7.07, 4.89, 8.85], [10.56, 1.76, 3.63], [9.66, 7.5, 4.71], [6.83, 8.12, 4.53], [1.16, 4.34, 0.53], [3.04, 6.31, 0.7], [5.14, 8.63, 9.14], [3.58, 10.83, 9.0], [4.05, 5.88, 4.75], [3.29, 9.04, 0.21], [5.74, 3.73, 5.29], [2.18, 7.52, 2.82], [11.01, 5.13, 3.18], [4.94, 2.01, 2.59], [10.33, 0.77, 6.25], [10.79, 8.71, 7.32], [6.45, 10.12, 10.86], [1.27, 3.94, 8.81], [7.93, 5.6, 6.01], [9.81, 1.17, 0.39], [6.42, 3.98, 0.56], [5.19, 2.22, 8.36], [4.46, 5.32, 8.78], [8.01, 7.61, 8.78], [9.24, 10.06, 2.67], [5.47, 10.03, 2.19], [10.14, 3.44, 1.39], [5.63, 6.73, 6.78], [1.46, 6.16, 6.14], [8.47, 3.66, 3.93], [4.16, 0.84, 0.32], [7.41, 7.96, 1.41]], "Zr": [[1.56, 8.04, 0.93], [2.17, 10.94, 10.82], [10.46, 5.63, 1.09], [3.25, 8.87, 8.44], [0.94, 4.43, 6.77], [6.77, 5.89, 1.46], [10.75, 0.24, 2.01], [8.4, 1.4, 8.76], [3.56, 6.09, 2.67], [8.73, 4.48, 7.82], [5.53, 3.69, 9.72], [0.74, 3.29, 2.81], [0.26, 10.62, 8.03], [3.63, 3.47, 4.84], [6.15, 1.85, 6.45], [6.26, 6.83, 8.82], [1.01, 0.94, 5.09], [5.6, 0.15, 9.24], [9.42, 5.48, 4.57], [0.43, 7.25, 8.59], [8.54, 8.22, 3.1], [8.34, 3.01, 0.42], [3.4, 2.56, 1.25], [6.05, 0.66, 1.24], [6.29, 6.15, 4.85], [6.62, 2.94, 3.47], [3.62, 6.22, 6.89], [5.3, 8.58, 0.64], [9.04, 2.13, 5.24], [0.24, 2.62, 10.53], [2.54, 5.22, 10.08]]}}, "density": {"method": "The volume that VASP's r²SCAN+rVV10 gave after the learned potential's quench.", "known_error": "It was 4% from the measured density (root mean square) in 45 oxide glasses and dense films.", "g_per_cm3": 5.54}, "thermal_conductivity": {"method": "Calculated by the harmonic theory of Allen and Feldman, in r²SCAN+rVV10 without spin, by our plane-wave PAW DFT code. That relaxed the cell's atoms again at its volume, to 0.003 eV/Å, and found its force constants by perturbation theory, at 500 eV and Γ. They were interpolated to 4×4×4 wavevectors, with the long-ranged forces of the Born charges. A mode's diffusivity sums its couplings to the others by the heat flux, and we gave that sum's delta function a Gaussian's standard deviation of 1.1 meV, which is four spacings of the lower half of the modes. The modes have Bose–Einstein statistics, and the structure is frozen at every temperature. Anharmonicity, the long free paths of sound waves, any electrons' heat and a film's interfaces are left out.", "known_error": "It usually reads low, and it failed its check on films. For about 55 bulk oxide glasses at room temperature, it gave a median 0.8 of the measured value, and 0.65 to 1.1 for eight in ten. About a quarter of those were measured as diffusivities, which we multiplied by our own heat capacities. For 19 oxide and nitride films the median was 0.8 too, but that range was 0.5 to 1.6, and it predicted the changes between one laboratory's films no better than assuming none. In–Zn and In–Ga–Zn oxides read 0.45 to 0.75, and no oxide of Hf or Zr could be checked. Other temperatures are nearly unchecked, and the cold values can be much lower still, as Si₃N₄'s was at 100 K.", "cautions": ["Some of these results are doubtful; see the notes after them."], "at_300_k_w_per_m_k": 0.844, "along_x_y_and_z_at_300_k_w_per_m_k": [0.878, 0.824, 0.831], "by_temperature_w_per_m_k": {"100 K": 0.428, "150 K": 0.595, "200 K": 0.711, "250 K": 0.79, "300 K": 0.844, "400 K": 0.91, "500 K": 0.945, "600 K": 0.966}, "notes_on_the_results": {"cautions": ["In this cell, some interpolated modes away from Γ are imaginary, and are left out."]}}, "dielectric_response": {"method": "Perturbation theory in r²SCAN+rVV10 by our DFT code, on a shifted 2×2×2 mesh, with the ions' part from the harmonic modes at Γ. One soft mode can dominate that part in a cell.", "known_error": "These weren't themselves checked against measurements. In 356 oxide cells both constants were a median 2% above those of a method in VASP, whose static constant erred by about 25% against measured oxides. That one was 1.6 to 1.8 times too high for five of nine films with much La or Zr, and only 0.4 to 0.6 of the four highest measured constants, those of Nb₂O₅, SrTa₂O₆, LaLuO₃ and a bismuth borate.", "electronic_dielectric_constant": 5.05, "static_dielectric_constant": 28.1, "mean_born_charges_e": {"Ba": 2.88, "N": -3.21, "O": -2.64, "Zr": 4.95}}, "run_times": ["r²SCAN+rVV10 relaxation, perturbation theory with a field and Allen–Feldman sums in our DFT code (97 atoms): 509 s on 16 vCPUs (AMD EPYC)."]}